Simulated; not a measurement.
{"material": "amorphous SiO₂/largely crystalline HfO₂ with an oxide layer of 50% In and 50% Th", "family": "dipole layers between amorphous silica and largely crystalline hafnia", "design": {"dopant": "Th", "codopant": "In", "share": 50}, "added_cations_1e14_per_cm2": {"In": 3.63, "Th": 3.63}, "method": "Learned potentials made this structure. NEP89 quenched the two films, and PET-MAD relaxed them, and then, with every mass set to 25 u, melted the middle of the stack at 5000 K, held it at 3200 K for 4.5 ps, cooled it to 1400 K in 9 ps and then to 100 K, and relaxed it. r²SCAN at 500 eV (PAW, Γ point, dipole correction) then relaxed it for up to 12 steps, towards 0.12 eV/Å. Atoms tagged 0 stayed where the potentials put them, and those tagged 2 moved as one body. The undoped stacks' and crystalline oxides' values were calculated beforehand in the DFT code, with the same PAW files. A threshold shift is the vacuum step of a blank, which is the same stack with a layer of HfO₂, less this stack's.", "check_against_measurements": "This method missed its check: for six elements, differences between mean shifts were 0.32 V off, where 0.25 was allowed and predicting no change gives 0.44. That supports a large change's direction, and not its size. The other quantities are unchecked. No measured shift was compared for In. No measured shift was compared for Th.", "limits": "There is no silicon channel, gate metal or fixed charge, and the layer was put at the interface by hand. The potentials have no explicit long-range electrostatics. PET-MAD's energies favour large dipoles more than r²SCAN's do, so it probably exaggerates differences between layers. The slab's free faces can set its gap. The melt's height is fixed by an assumed volume for each oxide, which the added thickness mostly repeats.", "note": "This is one small glass. Its step scatters from glass to glass by 0.6 to 1.2 V, depending on the layer, so only the mean of many is a prediction. A state's shares are as the DFT code divides it among the atoms, and another division would give other shares.", "zero_of_the_shifts": "The blank only adds HfO₂ to HfO₂, which should shift nothing, yet its vacuum step lies 0.26 ± 0.05 V from that of the stack with no layer, for an unknown cause. So the zero of these shifts is unsure by about that much, and those from the blank were mostly more negative than the measured ones. This layer's mean shift is negative from the blank and positive from the stack with no layer, so the calculation doesn't show which way it moves a threshold.", "threshold_shift_of_all_cells_V": {"mean": -0.2, "standard_error": 0.065, "cells": 126, "mean_from_the_stack_with_no_layer": 0.063}, "r2SCAN": {"vacuum_step_hafnia_less_silica_eV": -1.05, "slab_gap_eV": 3.803, "highest_filled_state_shares": {"O": 0.95, "Si": 0.0, "Hf": 0.04, "In": 0.0, "Th": 0.0}, "lowest_empty_state_shares": {"O": 0.55, "Si": 0.04, "Hf": 0.02, "In": 0.3, "Th": 0.08}, "threshold_shift_V": -0.61, "largest_force_left_eV_per_angstrom": 0.189, "dopants": {"In": {"effective_coordination_number": 4.92, "oxygen_bond_angstrom": 2.133, "share_of_its_oxygens_on_Si": 0.35, "share_of_its_oxygens_on_Hf": 0.6}, "Th": {"effective_coordination_number": 5.5, "oxygen_bond_angstrom": 2.338, "share_of_its_oxygens_on_Si": 0.2, "share_of_its_oxygens_on_Hf": 0.65}}, "Si_O_Si_bridges": 44, "oxygens_on_one_Si": 8, "O_O_bonds": 0}, "structure_from_the_learned_potentials": {"cell_angstrom": [10.5, 10.5, 29.0], "elements": "O O O O O O Si O O O O Si O Si O O O O O O Si Si O O O Si O O Si Si O O Si O O O Si Si O O O Si O Si O Si O O O O O Si Si Si O O Si Si O Si O Si O Si O O O Si O O O Si O Hf Hf O O Hf O Hf Hf O O Hf O O Hf O O O O O Hf Hf Hf O O O O O O Hf O Hf O O O Hf O Hf O Hf Hf Hf O O Hf O O O O O O Hf O O O O O O O O Hf O O O Hf Hf O O Hf Hf O O O O O In O Th In O Th O In O Th O Th O O O In O O O", "tags": "0111001010010010101010111001010000101100101101000110011100100100110111011222112211222222211111112221222212221112211111212111122211211221212221111111111111111111111111", "positions_angstrom": [[5.513, 0.102, 5.424], [9.916, 0.454, 9.712], [0.205, 6.587, 11.967], [6.295, 7.342, 10.28], [1.048, 9.253, 6.188], [4.401, 6.578, 8.313], [4.372, 3.573, 9.618], [0.268, 1.223, 5.383], [6.386, 1.116, 12.408], [9.171, 1.807, 7.37], [7.974, 6.078, 5.255], [5.365, 0.941, 11.17], [6.774, 4.021, 6.234], [9.333, 6.546, 7.997], [10.028, 10.172, 12.336], [2.059, 8.61, 8.502], [9.422, 8.492, 10.5], [5.366, 3.629, 8.315], [9.476, 6.193, 9.563], [2.837, 3.448, 8.875], [5.103, 7.717, 9.27], [8.251, 4.642, 6.034], [4.316, 4.681, 10.896], [8.137, 6.488, 11.832], [2.784, 6.217, 12.371], [6.03, 10.327, 8.439], [4.247, 4.987, 6.271], [6.186, 0.101, 10.021], [10.263, 1.562, 8.522], [2.348, 8.249, 9.99], [8.074, 7.434, 7.442], [4.642, 2.486, 6.016], [9.298, 1.867, 5.749], [9.106, 3.44, 5.312], [3.416, 2.562, 13.08], [2.879, 0.58, 5.924], [6.555, 1.367, 14.022], [1.563, 5.869, 11.359], [4.71, 0.629, 7.898], [7.489, 8.835, 5.328], [1.964, 1.822, 11.002], [4.408, 0.924, 6.308], [3.599, 8.568, 14.442], [2.794, 1.288, 12.356], [7.22, 0.104, 7.385], [4.247, 5.396, 12.421], [5.75, 8.758, 8.201], [9.016, 5.047, 7.423], [2.831, 7.26, 6.367], [4.921, 2.301, 10.428], [1.412, 9.224, 10.927], [1.318, 0.357, 6.304], [1.547, 7.996, 7.094], [1.654, 3.094, 10.032], [1.867, 6.706, 10.032], [1.374, 4.328, 11.053], [7.268, 7.373, 6.009], [4.265, 6.544, 6.691], [0.237, 7.536, 18.015], [5.257, 3.793, 6.702], [1.049, 0.831, 7.841], [6.699, 7.275, 11.87], [5.643, 7.14, 6.048], [7.098, 10.354, 5.773], [4.188, 4.892, 13.979], [3.935, 8.336, 10.25], [0.276, 7.023, 7.377], [10.306, 9.826, 10.81], [5.522, 6.387, 12.53], [0.259, 2.908, 9.237], [8.124, 0.929, 5.111], [9.41, 6.941, 10.976], [5.39, 4.147, 16.375], [0.389, 1.966, 23.458], [0.39, 7.221, 23.456], [5.642, 3.119, 23.88], [5.614, 2.104, 20.0], [5.629, 3.603, 18.536], [9.143, 8.371, 23.881], [9.14, 9.806, 22.352], [0.45, 1.005, 19.752], [9.202, 10.064, 20.258], [2.135, 8.369, 23.882], [7.389, 7.222, 23.461], [7.389, 0.717, 21.872], [3.889, 0.717, 21.87], [2.14, 4.555, 22.359], [5.64, 8.37, 23.889], [9.14, 5.928, 23.83], [2.115, 4.837, 20.146], [2.77, 1.512, 15.862], [7.31, 2.386, 18.191], [2.023, 8.852, 18.402], [4.041, 9.94, 15.845], [7.357, 0.975, 19.735], [7.62, 7.555, 18.183], [7.393, 3.443, 22.065], [3.89, 5.968, 21.874], [0.393, 5.96, 21.877], [8.582, 5.891, 15.198], [0.391, 3.434, 22.067], [3.889, 7.219, 23.461], [5.637, 0.679, 23.826], [2.139, 9.804, 22.351], [5.253, 8.492, 16.425], [0.39, 8.684, 22.058], [2.142, 5.927, 23.831], [5.641, 4.56, 22.355], [2.107, 10.068, 20.109], [3.913, 0.969, 19.702], [3.82, 10.1, 18.094], [5.639, 9.807, 22.357], [9.143, 4.557, 22.358], [7.376, 6.209, 19.725], [5.232, 0.811, 14.858], [5.643, 10.108, 20.159], [2.223, 3.626, 18.418], [6.49, 2.967, 14.267], [2.138, 3.116, 23.888], [5.693, 4.818, 20.208], [3.89, 3.442, 22.07], [5.526, 7.295, 19.73], [7.578, 10.143, 18.238], [3.775, 6.314, 19.759], [3.271, 7.352, 17.848], [9.139, 0.676, 23.825], [3.891, 8.69, 22.072], [0.389, 0.71, 21.873], [7.425, 4.866, 18.183], [9.2, 2.056, 19.885], [7.389, 5.969, 21.877], [9.088, 4.811, 20.196], [9.114, 8.798, 18.675], [9.14, 3.118, 23.884], [5.638, 5.928, 23.829], [2.15, 2.117, 19.955], [7.39, 1.973, 23.454], [0.341, 6.228, 19.813], [7.389, 8.691, 22.07], [2.138, 0.674, 23.823], [3.889, 1.969, 23.455], [9.048, 3.51, 18.467], [0.569, 2.256, 17.962], [0.283, 10.169, 18.134], [0.274, 4.848, 18.306], [9.263, 3.584, 16.409], [3.941, 4.97, 18.293], [5.846, 8.853, 18.36], [2.024, 7.431, 19.979], [1.557, 8.658, 13.712], [7.392, 4.275, 15.641], [3.912, 2.443, 18.194], [3.713, 6.191, 15.983], [9.169, 7.365, 20.134], [4.229, 2.893, 14.949], [10.231, 9.398, 14.911], [0.76, 0.857, 16.017], [2.151, 4.521, 16.451], [10.472, 5.727, 16.164], [2.017, 9.496, 16.272], [1.613, 6.786, 15.062], [3.977, 0.302, 11.732], [8.534, 9.531, 13.628], [1.934, 0.387, 13.427], [6.97, 8.625, 12.689], [7.912, 0.706, 14.553]]}, "structure_after_r2SCAN": {"cell_angstrom": [10.5, 10.5, 29.0], "elements": "O O O O O O Si O O O O Si O Si O O O O O O Si Si O O O Si O O Si Si O O Si O O O Si Si O O O Si O Si O Si O O O O O Si Si Si O O Si Si O Si O Si O Si O O O Si O O O Si O Hf Hf O O Hf O Hf Hf O O Hf O O Hf O O O O O Hf Hf Hf O O O O O O Hf O Hf O O O Hf O Hf O Hf Hf Hf O O Hf O O O O O O Hf O O O O O O O O Hf O O O Hf Hf O O Hf Hf O O O O O In O Th In O Th O In O Th O Th O O O In O O O", "tags": "0111001010010010101010111001010000101100101101000110011100100100110111011222112211222222211111112221222212221112211111212111122211211221212221111111111111111111111111", "positions_angstrom": [[5.513, 0.102, 5.424], [9.904, 0.478, 9.717], [0.202, 6.593, 11.912], [6.326, 7.328, 10.216], [1.048, 9.253, 6.188], [4.401, 6.578, 8.313], [4.365, 3.584, 9.59], [0.268, 1.223, 5.383], [6.376, 1.165, 12.345], [9.171, 1.807, 7.37], [7.974, 6.078, 5.255], [5.325, 0.97, 11.155], [6.774, 4.021, 6.234], [9.333, 6.546, 7.997], [9.942, 9.987, 12.276], [2.059, 8.61, 8.502], [9.488, 8.448, 10.289], [5.366, 3.629, 8.315], [9.438, 6.123, 9.555], [2.837, 3.448, 8.875], [5.104, 7.716, 9.255], [8.251, 4.642, 6.034], [4.362, 4.763, 10.778], [8.144, 6.611, 11.833], [2.799, 6.268, 12.24], [6.03, 10.327, 8.439], [4.247, 4.987, 6.271], [6.146, 0.11, 10.018], [10.263, 1.562, 8.522], [2.356, 8.242, 9.978], [8.074, 7.434, 7.442], [4.642, 2.486, 6.016], [9.298, 1.867, 5.749], [9.106, 3.44, 5.312], [3.278, 2.667, 12.962], [2.879, 0.58, 5.924], [6.657, 1.627, 13.89], [1.553, 5.878, 11.286], [4.71, 0.629, 7.898], [7.489, 8.835, 5.328], [1.896, 1.81, 10.879], [4.408, 0.924, 6.308], [3.614, 9.018, 13.875], [2.701, 1.369, 12.26], [7.22, 0.104, 7.385], [4.272, 5.47, 12.267], [5.75, 8.758, 8.201], [9.016, 5.047, 7.423], [2.831, 7.26, 6.367], [4.892, 2.334, 10.422], [1.412, 9.229, 10.894], [1.318, 0.357, 6.304], [1.547, 7.996, 7.094], [1.625, 3.116, 9.971], [1.834, 6.707, 9.954], [1.363, 4.333, 11.021], [7.268, 7.373, 6.009], [4.265, 6.544, 6.691], [0.328, 7.648, 17.559], [5.257, 3.793, 6.702], [1.049, 0.831, 7.841], [6.691, 7.37, 11.81], [5.643, 7.14, 6.048], [7.098, 10.354, 5.773], [4.236, 4.902, 13.771], [3.94, 8.319, 10.251], [0.276, 7.023, 7.377], [10.285, 9.788, 10.743], [5.494, 6.516, 12.47], [0.235, 2.947, 9.172], [8.124, 0.929, 5.111], [9.404, 6.95, 10.919], [5.5, 4.299, 16.008], [0.46, 2.082, 22.978], [0.461, 7.337, 22.976], [5.713, 3.235, 23.399], [5.701, 2.202, 19.527], [5.74, 3.715, 18.089], [9.214, 8.487, 23.4], [9.211, 9.922, 21.872], [0.508, 1.116, 19.312], [9.252, 10.167, 19.764], [2.205, 8.484, 23.402], [7.46, 7.338, 22.981], [7.46, 0.833, 21.391], [3.96, 0.833, 21.389], [2.21, 4.671, 21.879], [5.711, 8.486, 23.408], [9.211, 6.044, 23.349], [2.192, 4.963, 19.691], [2.704, 1.513, 15.634], [7.432, 2.515, 17.744], [2.074, 8.971, 17.95], [4.036, 10.148, 15.436], [7.444, 1.076, 19.258], [7.659, 7.68, 17.687], [7.464, 3.559, 21.584], [3.96, 6.084, 21.394], [0.464, 6.076, 21.396], [8.719, 6.151, 14.856], [0.462, 3.55, 21.587], [3.96, 7.335, 22.98], [5.708, 0.795, 23.346], [2.209, 9.92, 21.871], [5.224, 8.588, 15.941], [0.46, 8.8, 21.578], [2.213, 6.042, 23.35], [5.712, 4.675, 21.875], [2.165, 10.191, 19.646], [4.0, 1.08, 19.235], [3.886, 10.198, 17.659], [5.71, 9.923, 21.877], [9.214, 4.673, 21.878], [7.45, 6.329, 19.235], [5.297, 1.215, 14.785], [5.718, 10.212, 19.681], [2.308, 3.718, 17.99], [6.831, 3.216, 13.878], [2.208, 3.232, 23.407], [5.817, 4.927, 19.736], [3.961, 3.558, 21.59], [5.597, 7.401, 19.24], [7.649, 10.267, 17.736], [3.826, 6.46, 19.326], [3.348, 7.473, 17.473], [9.209, 0.792, 23.344], [3.961, 8.806, 21.591], [0.46, 0.826, 21.393], [7.54, 5.0, 17.676], [9.263, 2.176, 19.474], [7.459, 6.085, 21.396], [9.186, 4.929, 19.704], [9.176, 8.901, 18.167], [9.211, 3.234, 23.404], [5.709, 6.044, 23.349], [2.241, 2.224, 19.477], [7.461, 2.089, 22.974], [0.418, 6.361, 19.346], [7.46, 8.806, 21.59], [2.209, 0.79, 23.343], [3.959, 2.085, 22.975], [9.175, 3.606, 18.032], [0.56, 2.406, 17.588], [0.333, 10.3, 17.694], [0.421, 4.974, 17.831], [9.421, 3.719, 15.949], [4.017, 5.101, 17.872], [5.9, 8.977, 17.867], [2.071, 7.57, 19.565], [1.525, 8.754, 13.554], [7.522, 4.511, 15.274], [4.024, 2.567, 17.721], [3.972, 6.284, 15.689], [9.226, 7.484, 19.633], [3.989, 3.045, 14.882], [10.146, 9.403, 14.845], [0.636, 0.972, 15.634], [2.371, 4.428, 15.974], [10.632, 5.777, 15.712], [2.042, 9.573, 15.856], [1.885, 6.884, 14.839], [3.912, 0.376, 11.71], [8.426, 9.539, 13.649], [1.708, 0.563, 13.285], [6.896, 8.752, 12.576], [7.96, 0.842, 14.439]]}, "run_times": ["melt and quench of 2 cells with the learned potential PET-MAD, 64 runs (166 atoms): 2,127 to 7,478 s each on 4 vCPUs (AMD EPYC, Intel Xeon).", "r²SCAN relaxation, 128 runs (166 atoms): 109 to 1,569 s each on 16 vCPUs (AMD EPYC, Intel Xeon).", "HSE06 single point, 4 runs (166 atoms): 486 to 1,029 s each on 16 vCPUs (AMD EPYC, Intel Xeon)."]}